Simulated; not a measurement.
{"formula": "Tl3Sc2VSe6", "space_group": "C2/m", "property": "plasma frequency and Fermi velocity", "method": {"name": "r²SCAN+rVV10", "program": "The DFT code and BoltzTraP2 26.3.1", "known_error": "In our tests on 28 metals, its plasma frequencies missed the measured ones by 13% in the median and were mostly too high, most of all in the magnets Fe and FeSn, at 1.7 and 2.6 times the measured."}, "notes": ["BoltzTraP2 interpolated the bands from 546 irreducible k-points. The sums over the Fermi surface are at 300 K, without spin–orbit coupling. The plasma frequency is Drude's, unscreened. All electrons are taken to have one mean free path λ, which isn't calculated. Correlations that make electrons heavier are left out.", "These are the figures of the magnetic order that is given, and can change much with that order.", "The remaining notes are on the crystal's structure and ground state.", "Without a U, r²SCAN+rVV10 can turn an insulating sulfide or selenide with moments into a metal, as r²SCAN did GaV₄S₈ in our tests, though most such metals had no gap in HSE06 either.", "r²SCAN+rVV10 can give a metal moments that are too large, or that the real one lacks, and can choose the wrong order."], "caution": "Some of these results are doubtful; see the notes after them.", "values": {"plasma_frequency_eV": 0.76, "rms_fermi_velocity_1e5_m_per_s": 2.27, "resistivity_times_mean_free_path_1e-16_ohm_m2": 246, "lowest_plasma_frequency_eV": 0.56, "highest_plasma_frequency_eV": 1.05, "resistivity_times_mean_free_path_along_best_axis_1e-16_ohm_m2": 134, "resistivity_times_mean_free_path_along_worst_axis_1e-16_ohm_m2": 525, "spin_polarisation_of_current_percent": -9}, "structure": {"cell": {"a": 6.763, "b": 11.564, "c": 7.952, "beta": 106.64}, "sites": [["Tl", "2a", 0, 0, 0], ["Tl", "4g", 0, 0.3285, 0], ["Sc", "4h", 0, 0.1655, 0.5], ["V", "2d", 0, 0.5, 0.5], ["Se", "4i", 0.2406, 0, 0.6984], ["Se", "8j", 0.225, 0.3397, 0.6909]], "relaxed_in": "r²SCAN+rVV10", "starting_structure": "a calculated one from the Alexandria database"}, "ground_state": {"method": "r²SCAN+rVV10", "program": "dft", "energy_above_hull_meV_per_atom": 22, "magnetic_order": "ferromagnetic"}, "notes_on_the_results": {"notes": ["The plasma frequency is 1.05 eV at 12° from the normal to the ab plane, 0.57 along b and 0.56 at 12° from a, with a root mean square of 0.76.", "The resistivity times λ is 134 × 10⁻¹⁶ Ω m² at 8° from [101], 348 along b and 525 at 18° from [10−1], with a harmonic mean of 246.", "The mean plasma frequency is 0.51 eV for the majority spin and 0.56 eV for the minority spin, which add in squares. In these sums the two spins have 0.10 and 0.01 states per eV and atom, with root-mean-square velocities of 1.62 and 5.16 × 10⁵ m/s. With one relaxation time, the current's spin polarisation is 9%, in favour of the minority spin.", "In this method it has few carriers, whose number rests on a slight overlap of the bands, so these figures are only rough."]}, "run_times": {"this_property": ["r²SCAN+rVV10 single point with band energies, 5 runs (12 atoms, 360 k-points, spin-polarised): from 81 s (bands at 77 k-points) to 3.0 min (bands at 546 k-points) on 16 vCPUs (Intel Xeon), summing to 11 min.", "BoltzTraP2, band interpolation and Boltzmann transport, 3 runs (12 atoms): from 3 s (3 bands, 77 irreducible k-points) to 3 s (4 bands, 546 irreducible k-points) on 4 vCPUs, summing to 9 s.", "Together these used 2.8 vCPU-hours."]}}